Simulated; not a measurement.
{"formula": "Mg3In2Sn", "space_group": "P4/mmm", "property": "Bader charges", "method": {"name": "r²SCAN, with Bader's analysis of the density", "program": "our DFT code", "known_error": "In our tests on over 100 crystals, our DFT code's and VASP's mean charges of an element differed by 0.01 e in the median, and by about 0.3 e at most, in perchlorates, where our DFT code's match a calculation with all the electrons."}, "notes": ["A Bader charge is not an oxidation state: in a salt it's usually smaller, and in an alloy it also counts how the atoms share the space.", "Our own script averages the atoms' charges, and gives any maximum of the density on a bond between two like atoms of a non-metal or metalloid to those atoms.", "Electrons between the atoms, as in an electride, count as an atom's unless the density has a maximum there.", "The values leave out spin–orbit coupling."], "values": {"mean_charges_e": {"Mg": 1.44, "In": -1.45, "Sn": -1.41}, "mean_basin_volumes_Å3": {"Mg": 8.1, "In": 37.5, "Sn": 38.1}}, "structure": {"cell": {"a": 3.244, "c": 13.071}, "sites": [["Mg", "1a", 0, 0, 0], ["Mg", "2g", 0, 0, 0.3308], ["In", "2h", 0.5, 0.5, 0.1658], ["Sn", "1d", 0.5, 0.5, 0.5]], "relaxed_in": "r²SCAN", "starting_structure": "a calculated one from the Alexandria database"}, "ground_state": {"method": "r²SCAN", "program": "our DFT code", "energy_above_hull_meV_per_atom": 68, "magnetic_order": "none"}, "run_times": {"this_property": ["Our DFT code, r²SCAN single point with Bader charges (6 atoms, 676 k-points): 15 s on 4 vCPUs (AMD EPYC)."]}}